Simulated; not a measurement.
{"formula": "BaMgBiF", "space_group": "P4/nmm", "property": "point defect", "of": {"defect": "La on Ba's site"}, "method": {"name": "r²SCAN+rVV10 supercell at one k-point, searched from several starting structures in PBEsol, corrected for its size, and set against HSE06's band edges", "program": "VASP 6.6.1, with our DFT code for the band edges and the permittivity, and pydefect 0.10.1 for the correction"}, "notes": ["Charges from +1 to −1 were calculated, in a supercell of 48 atoms whose images lie 10.4 Å apart. There, at one mean-value k-point, away from Γ, VASP relaxed eight defect structures with PBEsol, and then, with r²SCAN+rVV10, the best at each charge that the defect held. A relaxation stops, often at its first step in the second functional, once it is predicted to gain under 4 meV more in the first or 8 meV in the second, and that gain is counted. One that runs out of steps may have up to 50 meV left. The size correction (after Kumagai and Oba) uses a static permittivity of 14.4 to 15.7 by axis.", "Only the nearest neighbours are listed, so longer bonds may be left out.", "The remaining notes are on the crystal's structure and ground state.", "Without spin–orbit coupling, the gap in r²SCAN+rVV10 of a compound of Pb, Bi or Po can be far wider than the real one, as it is in PbTe and Bi₂Te₃.", "With spin–orbit coupling a gap in r²SCAN+rVV10 is usually too narrow, so it needn't be nearer the real one than the gap without."], "caution": "Some of these results are doubtful; see the notes after them.", "structure": {"origin_choice": 2, "cell": {"a": 4.656, "c": 9.748}, "sites": [["Ba", "2c", 0.25, 0.25, 0.3655], ["Mg", "2a", 0.75, 0.25, 0], ["Bi", "2c", 0.25, 0.25, 0.8156], ["F", "2b", 0.75, 0.25, 0.5]], "relaxed_in": "r²SCAN+rVV10", "starting_structure": "a calculated one, made by putting other elements into a structure from the Materials Project or the Crystallography Open Database and relaxing it with the learned potential PET-OMat"}, "values": {"host_band_gap_eV": 1.5, "stable_charges": [1, 0], "further_charges_may_be_stable": true, "transition_levels": [{"charges": "+1/0", "above_valence_band_eV": null, "below_conduction_band_eV": null}], "formation_energy_with_fermi_level_at_valence_band_top_eV": {"+1": -0.61, "0": null}, "formation_energy_with_fermi_level_in_mid_gap_eV": 0.14, "growth_for_these_energies": {"favours_the_defect": "most", "chemical_potentials_from_elements_at_0_K_eV": {"La": -1.16, "Ba": -1.23}, "in_equilibrium_with": ["elemental Mg", "solid LaBi from the Materials Project", "solid MgF₂ from the Materials Project"]}, "unpaired_electrons": {"+1": 0, "0": 1}}, "ground_state": {"method": "r²SCAN+rVV10", "program": "our DFT code", "energy_above_hull_meV_per_atom": 0, "magnetic_order": "none"}, "notes_on_the_results": {"notes": ["Aligned by the mean electrostatic potential, HSE06's valence-band top lies 0.17 eV below r²SCAN+rVV10's, and its conduction-band bottom 0.04 eV above r²SCAN+rVV10's, whose gap is 1.29 eV with the supercell's settings. These values leave out spin–orbit coupling, which narrows the ground state's gap by 0.56 eV. Unless it is said below, a deep level stays put while those edges move, so its depth changes by that edge's shift.", "It isn't known whether the defect can turn negative.", "At a charge of +1, it has 4 F at 2.39 Å and 4 Bi at 3.69 Å, where Ba had 4 F at 2.67 Å and 4 Bi at 3.74 Å. At a charge of 0 the defect has the localised electron. 96% of its orbital is on one La. The La's 4 bonds to F, of 2.39 Å, lengthen by 0.12 Å, and its 5 bonds to Bi, of 3.67 to 4.36 Å, lengthen by between 0.00 and 0.06 Å.", "The following capture's numbers are only for information, and aren't settled, since the energy of one of its two charges isn't. At a charge of 0 the defect can capture a hole from the valence-band top, which frees 1.34 eV. The atoms then move, by 2.1 amu^½ Å in mass-weighted distance, and give 0.30 eV to phonons, so the emission peaks at 1.04 eV. Of that relaxation, 0.13 eV is the correction for the cell's size, mostly for the ions' polarisation beyond it. The motion and its forces are only those within the cell. By the forces that set off that motion, the phonons' mean energy is 30 meV, and so the Huang–Rhys factor is 10. That makes the band 0.23 eV wide at half its height in the cold, and 0.31 eV at 300 K. The two states' parabolas cross 0.89 eV up, which is the classical barrier to capture without light. Any error in HSE06's gap passes into these energies.", "Where La has a partly filled d or f shell, its levels are less sure, since r²SCAN misplaces such a shell. At a charge of −1 the extra electrons spread widely from each of the search's usual starting structures that settled in PBEsol, whose conduction band lies too low. So three distorted starting structures were relaxed again at a k-point where that band lies 0.41 eV higher. None gave a settled structure with those electrons localised in the gap. A DX centre isn't ruled out.", "At a charge of 0 the electron settles on La, whose empty 4f levels r²SCAN puts too low, so that charge's energy and levels aren't settled.", "These numbers aren't settled, and are only for information. With the Fermi level at the valence-band top, the formation energy came out at 0.74 eV at a charge of 0. A localised carrier's energy is from an orbital of the distorted cell without it, and moves with its band edge from r²SCAN to HSE06. Counted from the valence-band top, the runs put the level (+1/0) at 1.34 eV.", "F₂ is taken as no richer than at 1000 K and 1 bar, and all else is at 0 K. With the Fermi level less than 0.61 eV above the valence-band top its energy is below zero, so it would form until it had pushed the Fermi level back."], "on_the_method": {"known_error": "Twenty donors' levels were 0.15 eV from measured ones on average, but the seven deeper than 0.1 eV were 0.4 off and the worst 1.4; formation energies were 0.5 eV off for Schottky and Frenkel pairs, nearly all in halides, and a like calculation of neutral oxygen vacancies was 0.8 eV off."}}, "run_times": {"this_property": ["Our DFT code, r²SCAN single point, 2 runs (8 atoms): 9 s (75 k-points) and 16 s (192 k-points) on 4 vCPUs (AMD EPYC).", "Our DFT code, r²SCAN single point with band energies, 2 runs (8 atoms, 75 k-points): 7 s (bands at 3 k-points) and 25 s (bands at 58 k-points) on 4 vCPUs (AMD EPYC).", "Our DFT code, HSE06 single point (8 atoms, 64 k-points): 24 s on 16 vCPUs (AMD EPYC).", "Our DFT code, r²SCAN single point with band energies (8 atoms, 147 k-points, bands at 4 k-points): 11 s on 4 vCPUs (AMD EPYC).", "Our DFT code, r²SCAN DFPT Γ-point phonons, permittivity and Born charges with their ground state (8 atoms, 100 k-points, 500-point k-mesh for the density and further k-points of its own for the field's response): 59 s on 16 vCPUs (AMD EPYC).", "pydefect, finite-size charge corrections, 10 runs: 2 to 3 s each on 4 vCPUs (Intel Xeon), summing to 21 s.", "Its runs, timed or not, include those on the perfect crystal, and any on an element, but not those behind its hull of competing phases."]}}